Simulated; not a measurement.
{"formula": "CsEuCl3", "space_group": "Pm-3m", "property": "surface energy and band edges", "of": {"face": "(1 0 0)", "termination": "half a plane of CsCl, with EuCl2 at 2.79 Å beneath it as cut"}, "method": {"name": "r²SCAN+rVV10 on a slab", "program": "dft"}, "notes": ["The cut leaves half of one plane on each side, and a face that ends in a whole plane can have very different values.", "The cut breaks 19.3 Cs–Cl (3.95 Å) and 3.2 Eu–Cl (2.79 Å) bonds per nm², for the two new faces together.", "The slab is bare and stoichiometric. A learned potential (PET-OMat) chose its cut and starting positions, from which r²SCAN+rVV10 relaxed it, with its middle held.", "The remaining notes are on the crystal's structure and ground state.", "A real form can lie above another if it is made at high pressure or temperature. DFT can also misrank two forms, as r²SCAN puts rutile above anatase, and hcp Co above bcc.", "r²SCAN can make the volume of a compound of divalent Eu 5% too small.", "r²SCAN puts europium's filled 4f states too high, so the real gap may be much wider than r²SCAN's.", "r²SCAN+rVV10 can choose the wrong magnetic order, or give one to a crystal that really has none."], "caution": "Some of these results are doubtful; see the notes after them.", "structure": {"cell": {"a": 5.58}, "sites": [["Cs", "1a", 0, 0, 0], ["Eu", "1b", 0.5, 0.5, 0.5], ["Cl", "3c", 0, 0.5, 0.5]], "relaxed_in": "r²SCAN+rVV10", "starting_structure": "a calculated one from the Materials Project", "slab": {"atoms": 40, "thickness_A": 22.3, "surface_cell": {"a": 5.58, "b": 11.16, "gamma": 90.0}}}, "values": {"surface_energy_J_per_m2": null, "ionisation_energy_eV": null, "electron_affinity_eV": null}, "ground_state": {"method": "r²SCAN+rVV10", "program": "dft", "energy_above_hull_meV_per_atom": 17, "magnetic_order": "ferromagnetic"}, "notes_on_the_results": {"notes": ["More than 3.5 Å below the face, neighbouring atoms move 0.6 Å against each other as the slab relaxes, so it may no longer be a piece of this crystal. So its figures are unreliable, and none is given as a value.", "The remaining notes are on the crystal's structure and ground state.", "Another structure of this formula, one from the Materials Project in space group Pnma, lies 13 meV per atom below the crystal."], "on_the_method": {"known_error": "None applies, since it gives no value."}}, "run_times": {"this_property": ["The learned potential PET-OMat, first guess at the structure, which DFT may not use (5 atoms): 9 s on 4 vCPUs (AMD EPYC).", "The learned potential PET-OMat, screening and relaxations of candidate slabs, 3 runs (at most 96 atoms): from 51 s (1 face) to 2.4 min (7 faces) on 16 vCPUs (AMD EPYC), summing to 4.3 min.", "r²SCAN+rVV10 single point, 15 runs (spin-polarised): from 11 s (20 atoms, 16 k-points, cell with vacuum) to 5.3 min (40 atoms, 50 k-points, cell with vacuum) on 16 vCPUs (AMD EPYC), summing to 23 min.", "r²SCAN+rVV10 single point, 8 runs (spin-polarised): from 11 s (5 atoms, 80 k-points) to 97 s (5 atoms, 1,300 k-points) on 4 vCPUs (AMD EPYC), summing to 4.2 min.", "r²SCAN+rVV10 relaxation in a fixed cell, 10 runs (spin-polarised, cell with vacuum): from 21 s (15 atoms, 9 k-points, 5 steps) to 8.4 min (80 atoms, 4 k-points, 11 steps) on 16 vCPUs (AMD EPYC), summing to 20 min.", "r²SCAN+rVV10 single point with band energies, 4 runs (spin-polarised, cell with vacuum): from 42 s (20 atoms, 36 k-points, bands at 17 k-points) to 9.7 min (80 atoms, 9 k-points, bands at 12 k-points) on 16 vCPUs (AMD EPYC), summing to 17 min.", "r²SCAN+rVV10 single point with band energies (5 atoms, 54 k-points, bands at 1 k-point, spin-polarised): 9 s on 4 vCPUs (AMD EPYC).", "HSE06 single point, 2 runs (spin-polarised): 12 s (5 atoms, 54 k-points) and 61 s (15 atoms, 9 k-points, cell with vacuum) on 16 vCPUs (AMD EPYC).", "Together these used 18 vCPU-hours.", "These runs were for 6 cuts of its faces together."]}}